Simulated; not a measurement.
{"formula": "Na3Pd3In2", "space_group": "P-62m", "property": "plasma frequency and Fermi velocity", "method": {"name": "r²SCAN", "program": "The DFT code and BoltzTraP2 26.3.1", "known_error": "In our tests on 28 metals, its plasma frequencies missed the measured ones by 13% in the median and were mostly too high, most of all in the magnets Fe and FeSn, at 1.7 and 2.6 times the measured."}, "notes": ["BoltzTraP2 interpolated the bands from 1736 irreducible k-points. The sums over the Fermi surface are at 300 K, without spin–orbit coupling. The plasma frequency is Drude's, unscreened. All electrons are taken to have one mean free path λ, which isn't calculated. Correlations that make electrons heavier are left out."], "values": {"plasma_frequency_eV": 4.55, "rms_fermi_velocity_1e5_m_per_s": 6.31, "resistivity_times_mean_free_path_1e-16_ohm_m2": 16.5, "lowest_plasma_frequency_eV": 4.12, "highest_plasma_frequency_eV": 5.3, "resistivity_times_mean_free_path_along_best_axis_1e-16_ohm_m2": 11.3, "resistivity_times_mean_free_path_along_worst_axis_1e-16_ohm_m2": 21.4}, "structure": {"cell": {"a": 7.846, "c": 2.964}, "sites": [["Na", "3f", 0.2397, 0, 0], ["Pd", "3g", 0.5909, 0, 0.5], ["In", "2c", "1/3", "2/3", 0]], "relaxed_in": "r²SCAN", "starting_structure": "a calculated one from the Alexandria database"}, "ground_state": {"method": "r²SCAN", "program": "dft", "energy_above_hull_meV_per_atom": 28, "magnetic_order": "none"}, "notes_on_the_results": {"notes": ["The plasma frequency is 4.12 eV in the ab plane and 5.30 along c, with a root mean square of 4.55. On their own k-mesh, these sums have 0.39 states per eV and atom at the Fermi level.", "The resistivity times λ is 21.4 × 10⁻¹⁶ Ω m² in the ab plane and 11.3 along c, with a harmonic mean of 16.5."]}, "run_times": {"this_property": ["r²SCAN single point with band energies, 2 runs (8 atoms, 325 k-points): 27 s (bands at 144 k-points) and 33 s (bands at 63 k-points) on 4 vCPUs (Intel Xeon).", "r²SCAN single point with band energies, 7 runs (8 atoms, 325 k-points): from 8 s (bands at 304 k-points) to 63 s (bands at 1,736 k-points) on 16 vCPUs, summing to 3.2 min.", "BoltzTraP2, band interpolation and Boltzmann transport, 5 runs (8 atoms, 5 bands): from 6 s (304 irreducible k-points) to 31 s (1,736 irreducible k-points) on 4 vCPUs (AMD EPYC), summing to 74 s.", "Together these used 60 vCPU-minutes."]}}